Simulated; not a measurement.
{"material": "Rh(001) on LaScO₃(100) (orthorhombic perovskite structure)", "family": "metal films on oxides and halides", "design": {"metal": "Rh(001)", "substrate": "LaScO3(100)"}, "interface": "Rh(001) on LaScO₃(100) (orthorhombic perovskite structure)", "metal_structure": "fcc", "model": "A clean film on a clean face, at 0 K. It is strained to a common cell with at least six of its atoms to a layer, and never to a smaller one or a multiple of that, even where the two lattices match, so it usually meets the face at many different sites. The work of adhesion is the work to part them, or twice the metal's surface energy if that is less. The contact angle follows from it by the Young–Dupré equation.", "method": "r²SCAN+rVV10 with PAW at 450 eV, in the DFT code. The learned potential PET-MAD searched for the face's reconstruction and the film's placing, and DFT relaxed the lowest that it found, with the ceramic's lower half held and the film's outer layers rigid. There is no dipole correction. Each material's crystal and surface energy, and an insulator's band edges, were calculated once beforehand, and aren't among this design's timed runs.", "check_against_measurements": {"summary": "The work of adhesion was compared with published wetting, mostly read at second hand (Harding 1970, Ogino 1973, Li 1992, Gladkikh 2015, and others). Nearly all is of liquid drops, whose works were divided by 0.78, the median ratio of the liquids' measured tensions to the calculated surface energies. On 46 pairs, changes were 0.73 J/m² off, against 0.84 for predicting none, but changes of substrate alone were no better than predicting none, and Fe, Co and Ni on silica came out about 1 J/m² too low. So the least change is supported only for a change of metal. A single contact angle, fitted to all pairs, does better, at 0.60. Pairs that reacted in the laboratory were left out, though some are allowed here, such as Ti on MgO. The angle was not scored, and the height and the barrier are unchecked. Three pairs that were found later, on Y₂O₃ and BaTiO₃, were missed by 0.4 to 0.6 J/m², and leave those figures nearly as they are. Only 16 of the listed crystals were compared, so the rest are unchecked, as are films of Sb, Bi and compounds.", "properties": {"work of adhesion": {"bar": "missed, with an error in a change of 0.73 J/m² where at most 0.45 was allowed, and 73% of signs right where 80% were needed", "least_change_taken_as_resolved": "0.8 J/m²"}}, "failed": {"a work of adhesion's change between two substrates": "an error in a change of 0.68 J/m², against a bar of 0.45 and 0.60 for predicting no change"}}, "known_limit": "The work to part is the strained film's, while the metal's surface energy is the unstrained one. The contact angle, the cap on the work of adhesion and any interface energy therefore mix the two, and may be biased where the strain changes the film's area by over 5%, as it does in this cell. The size of that bias wasn't calculated.", "work_of_adhesion_J_per_m2": 1.94, "work_to_part_J_per_m2": 1.94, "work_to_part_before_sides_relax_J_per_m2": 2.42, "work_to_part_by_PET_MAD_J_per_m2": 1.41, "contact_angle_degrees": 112, "metal_surface_energy_J_per_m2": 3.08, "ceramic_surface_energy_mean_of_both_faces_J_per_m2": 1.45, "first_layer_above_highest_ceramic_atom_angstrom": 1.59, "first_layer_to_nearest_ceramic_atom": {"Rh–O": {"least_angstrom": 1.99, "mean_angstrom": 2.54}, "Rh–La": {"least_angstrom": 2.98, "mean_angstrom": 3.29}, "Rh–Sc": {"least_angstrom": 2.91, "mean_angstrom": 3.2}}, "in_the_top_angstrom_of_a_cell_of_the_bare_face": "4 O, 1 La and 2 Sc", "area_angstrom2": 45.7, "film_principal_strains": [0.0574, 0.0044], "angle_as_laid_between_film_shortest_in_plane_bond_and_face_shortest_repeat_degrees": 0.0, "k_mesh": [5, 3, 1], "electron_barrier_with_HSE06_edges_eV": 2.64, "ceramic_HSE06_gap_on_its_mesh_eV": 5.86, "barrier_range_over_the_middle_atoms_eV": 0.23, "barrier_definition": "The bulk's HSE06 conduction edge, lined up on the electrostatic potential at the slab's middle atoms, less the slab's r²SCAN+rVV10 Fermi level. The range is the span of those atoms' line-ups. That span is between single sites of a thin, relaxed slab, and isn't the mean's error. In 173 test designs the innermost atoms alone moved the mean by at most about 0.25 eV.", "bulk_HSE06_and_r2SCAN_edges_seconds_on_16_CPUs": 309, "crystals": ["LaScO₃ is indexed in Pnma, with a = 5.776 Å, b = 8.071 Å, c = 5.665 Å, as DFT relaxed it. It started from the Crystallography Open Database's entry 1532823, which PET-MAD relaxed first."], "structure_relaxed_by_PET_MAD": {"cell_angstrom": [[0.0, 5.665, 0.0], [-8.071, 0.0, 0.0], [0.0, 0.0, 28.767]], "elements": ["O", "O", "La", "O", "Sc", "Sc", "O", "La", "O", "O", "O", "O", "La", "O", "Sc", "Sc", "O", "La", "O", "O", "O", "O", "La", "O", "Sc", "Sc", "O", "La", "O", "O", "O", "O", "La", "O", "Sc", "Sc", "O", "La", "O", "O", "Rh", "Rh", "Rh", "Rh", "Rh", "Rh", "Rh", "Rh", "Rh", "Rh", "Rh", "Rh", "Rh", "Rh", "Rh", "Rh", "Rh", "Rh", "Rh", "Rh", "Rh", "Rh", "Rh", "Rh"], "positions_angstrom": [[-4.155, 0.891, 5.501], [-7.952, 0.891, 5.5], [-2.018, 0.109, 6.211], [-6.054, 3.338, 6.114], [-7.97, 2.668, 6.434], [-4.138, 2.668, 6.433], [-2.018, 2.457, 6.499], [-6.055, 5.635, 6.536], [-3.653, 4.466, 7.526], [-0.382, 4.466, 7.526], [-4.447, 1.719, 8.154], [-7.659, 1.718, 8.153], [-2.019, 2.933, 8.971], [-6.054, 5.099, 9.076], [-8.049, 5.636, 9.234], [-4.059, 5.636, 9.233], [-2.018, 0.529, 9.326], [-6.054, 2.774, 9.602], [-3.618, 3.99, 10.446], [-0.418, 3.99, 10.446], [-4.443, 1.156, 10.972], [-7.665, 1.147, 10.988], [-2.01, 5.592, 11.847], [-6.056, 3.341, 12.076], [-0.029, 2.815, 12.174], [-4.004, 2.823, 12.161], [-2.019, 2.26, 12.321], [-6.038, 0.065, 12.414], [-3.581, 4.556, 13.305], [-0.463, 4.505, 13.389], [-4.369, 1.628, 13.876], [-7.759, 1.641, 13.907], [-2.019, 2.835, 14.784], [-6.066, 5.218, 14.758], [-0.018, 5.614, 15.128], [-4.014, 5.614, 15.099], [-2.005, 0.545, 15.454], [-6.049, 2.823, 15.151], [-3.917, 3.72, 15.816], [-0.214, 3.793, 16.124], [-4.381, 6.724, 17.792], [-1.674, 6.645, 17.585], [-7.001, 6.72, 17.769], [-4.313, 9.549, 17.766], [-1.614, 9.51, 17.777], [-7.01, 9.567, 17.786], [-5.682, 8.172, 19.558], [-2.965, 8.113, 19.531], [-0.319, 8.058, 19.526], [-5.679, 5.284, 19.531], [-2.967, 5.3, 19.535], [-0.313, 5.344, 19.569], [-4.334, 6.718, 21.373], [-1.643, 6.718, 21.373], [-7.024, 6.718, 21.373], [-4.334, 9.55, 21.373], [-1.643, 9.55, 21.373], [-7.024, 9.55, 21.373], [-5.679, 8.134, 23.267], [-2.988, 8.134, 23.267], [-0.298, 8.134, 23.267], [-5.679, 5.302, 23.267], [-2.988, 5.302, 23.267], [-0.298, 5.302, 23.267]]}, "structure_relaxed_by_DFT": {"cell_angstrom": [[0.0, 5.665, 0.0], [-8.071, 0.0, 0.0], [0.0, 0.0, 28.767]], "elements": ["O", "O", "La", "O", "Sc", "Sc", "O", "La", "O", "O", "O", "O", "La", "O", "Sc", "Sc", "O", "La", "O", "O", "O", "O", "La", "O", "Sc", "Sc", "O", "La", "O", "O", "O", "O", "La", "O", "Sc", "Sc", "O", "La", "O", "O", "Rh", "Rh", "Rh", "Rh", "Rh", "Rh", "Rh", "Rh", "Rh", "Rh", "Rh", "Rh", "Rh", "Rh", "Rh", "Rh", "Rh", "Rh", "Rh", "Rh", "Rh", "Rh", "Rh", "Rh"], "positions_angstrom": [[-4.155, 0.891, 5.501], [-7.952, 0.891, 5.5], [-2.018, 0.109, 6.211], [-6.054, 3.338, 6.114], [-7.97, 2.668, 6.434], [-4.138, 2.668, 6.433], [-2.018, 2.457, 6.499], [-6.055, 5.635, 6.536], [-3.653, 4.466, 7.526], [-0.382, 4.466, 7.526], [-4.447, 1.719, 8.154], [-7.659, 1.718, 8.153], [-2.019, 2.933, 8.971], [-6.054, 5.099, 9.076], [-8.049, 5.636, 9.234], [-4.059, 5.636, 9.233], [-2.018, 0.529, 9.326], [-6.054, 2.774, 9.602], [-3.618, 3.99, 10.446], [-0.418, 3.99, 10.446], [-4.438, 1.159, 10.97], [-7.671, 1.151, 10.982], [-2.014, 5.603, 11.85], [-6.059, 3.335, 12.084], [-0.033, 2.82, 12.168], [-4.006, 2.83, 12.161], [-2.021, 2.274, 12.297], [-6.04, 0.062, 12.406], [-3.594, 4.559, 13.295], [-0.455, 4.507, 13.378], [-4.36, 1.646, 13.872], [-7.78, 1.656, 13.9], [-2.022, 2.852, 14.768], [-6.07, 5.228, 14.736], [-0.018, 5.634, 15.108], [-4.019, 5.635, 15.092], [-2.008, 0.542, 15.415], [-6.056, 2.85, 15.114], [-3.926, 3.747, 15.798], [-0.254, 3.832, 16.125], [-4.374, 6.702, 17.772], [-1.673, 6.654, 17.546], [-7.012, 6.701, 17.739], [-4.314, 9.515, 17.749], [-1.632, 9.513, 17.739], [-6.994, 9.538, 17.746], [-5.692, 8.151, 19.522], [-2.957, 8.096, 19.495], [-0.323, 8.034, 19.495], [-5.684, 5.266, 19.504], [-2.962, 5.276, 19.499], [-0.315, 5.327, 19.539], [-4.334, 6.697, 21.346], [-1.643, 6.697, 21.346], [-7.024, 6.697, 21.346], [-4.334, 9.53, 21.346], [-1.643, 9.53, 21.346], [-7.024, 9.53, 21.346], [-5.679, 8.114, 23.24], [-2.989, 8.114, 23.24], [-0.298, 8.114, 23.24], [-5.679, 5.281, 23.24], [-2.989, 5.281, 23.24], [-0.298, 5.281, 23.24]]}, "notes_on_the_results": {"warnings": ["The ceramic's highest atom, from which the height is taken, is one O that stands 0.20 Å higher than the top of the bare face. It needn't have risen alone."]}, "run_times": ["search of a film's placings with PET-MAD (64 atoms): 39 s on 16 vCPUs (Intel Xeon).", "r²SCAN+rVV10 relaxation of a slab, 5 runs (24 to 64 atoms): 17 to 138 s each on 16 vCPUs (AMD EPYC, Intel Xeon).", "r²SCAN+rVV10 levels of a slab (64 atoms): 54 s on 16 vCPUs (AMD EPYC)."]}